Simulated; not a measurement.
{"formula": "Sr2MgAg3Zn4", "space_group": "P-4m2", "property": "relaxed structure and formation energy", "method": {"name": "r²SCAN", "program": "dft", "known_error": "On alloys and other crystals with few anions or none in our tests, it missed measured formation enthalpies by 0.05 eV per atom and volumes by 1.5% on average. Its competing phases and elements may have used any of our builds. Put on one zero, their energies agreed within 0.13 meV per atom in nine of ten, but about one magnetic run in fifty ended in another state."}, "notes": ["A learned potential took the relaxation's first steps, and DFT finished it. No distortion of lower symmetry was looked for, except any that an order of spins or orbitals brings, so the crystal may be unstable against one.", "The hull is built from a list of measured and predicted phases of these elements, in the same method. Most of those were relaxed by a learned potential and then loosely by DFT, which in a few left the potential's cell as it was.", "In our tests the cohesive energies of 22 transition metals missed by 0.4 eV per atom on average, and a compound carries its elements' errors in proportion.", "The states at the Fermi level are averaged over about 0.1 eV.", "A label such as Ag1 counts that element's sites, in the structure's order.", "The formation energy is relative to fcc Sr (ferromagnetic in r²SCAN, unlike the real metal; the moments lower that metal by about 8 meV per Sr atom), hcp Mg, fcc Ag and hcp Zn.", "Our list of phases has no other structure of this formula, so none was compared."], "structure": {"cell": {"a": 4.342, "c": 11.691}, "sites": [["Sr", "2g", 0, 0.5, 0.2585], ["Mg", "1a", 0, 0, 0], ["Ag", "1b", 0.5, 0.5, 0], ["Ag", "2g", 0, 0.5, 0.63], ["Zn", "1c", 0.5, 0.5, 0.5], ["Zn", "1d", 0, 0, 0.5], ["Zn", "2g", 0, 0.5, 0.856]], "relaxed_in": "r²SCAN", "before_relaxation": {"source": "a calculated one from the Alexandria database", "space_group": "P-4m2", "cell": {"a": 4.48, "c": 11.392}, "sites": [["Sr", "2g", 0, 0.5, 0.2586], ["Mg", "1a", 0, 0, 0], ["Ag", "1b", 0.5, 0.5, 0], ["Ag", "2g", 0, 0.5, 0.6284], ["Zn", "1c", 0.5, 0.5, 0.5], ["Zn", "1d", 0, 0, 0.5], ["Zn", "2g", 0, 0.5, 0.8586]]}}, "values": {"formation_energy_eV_per_atom": -0.194, "energy_above_hull_meV_per_atom": 65, "cohesive_energy_eV_per_atom": 2.17, "band_gap_eV": 0.0, "states_at_fermi_level_per_eV_per_atom": 0.56, "unenhanced_sommerfeld_coefficient_mJ_per_K2_per_mol_of_atoms": 1.32, "density_g_per_cm3": 5.91, "volume_Å3_per_atom": 22.04, "magnetic_order": "none", "dimensions_of_bonding": 3, "is_polar": false, "nearest_neighbours_Å": {"Ag–Zn": 2.64, "Mg–Zn": 2.75, "Sr–Ag": 3.34}, "neighbours": {"Sr": "6 Ag (4 at 3.34 and 2 at 3.72 Å), 8 Zn (4 at 3.35 and 4 at 3.56 Å) and 2 Mg at 3.72 Å", "Mg": "4 Zn at 2.75 Å, 4 Ag at 3.07 Å and 4 Sr at 3.72 Å [distorted cuboctahedron]", "Ag1": "4 Zn at 2.75 Å, 4 Mg at 3.07 Å and 4 Sr at 3.72 Å [distorted cuboctahedron]", "Ag2": "5 Zn (1 at 2.64 and 4 at 2.65 Å) and 4 Sr at 3.34 Å", "Zn1 and Zn2": "4 Ag at 2.65 Å, 4 Zn at 3.07 Å and 4 Sr at 3.56 Å [distorted cuboctahedron]", "Zn3": "3 Ag (1 at 2.64 and 2 at 2.75 Å), 2 Mg at 2.75 Å and 4 Sr at 3.35 Å"}, "lowest_mixture_of_other_formulas": [{"formula": "SrZn5", "space_group": "Pnma", "share_of_atoms": 0.48, "formation_energy_eV_per_atom": -0.26, "structure_is_from": "the Materials Project"}, {"formula": "SrAg2", "space_group": "Imma", "share_of_atoms": 0.24, "formation_energy_eV_per_atom": -0.287, "structure_is_from": "the Materials Project"}, {"formula": "MgAg", "space_group": "Pm-3m", "share_of_atoms": 0.2, "formation_energy_eV_per_atom": -0.211, "structure_is_from": "the Materials Project"}, {"formula": "SrAg", "space_group": "Pnma", "share_of_atoms": 0.08, "formation_energy_eV_per_atom": -0.289, "structure_is_from": "the Materials Project"}], "energy_above_that_mixture_meV_per_atom": 65}, "notes_on_the_results": {"notes": ["No lower state came from starting with parallel spins."]}, "run_times": {"relaxation_and_ground_state": ["The learned potential PET-MAD, first guess at the structure, which DFT may not use (10 atoms): 12 s on 4 vCPUs (AMD EPYC).", "r²SCAN single point, 5 runs (10 atoms): from 13 s (144 k-points, light settings) to 31 s (384 k-points) on 4 vCPUs (AMD EPYC), summing to 1.9 min.", "r²SCAN relaxation, 2 runs (10 atoms): 11 s (196 k-points, 4 steps) and 19 s (384 k-points, 5 steps) on 16 vCPUs (AMD EPYC).", "r²SCAN single point with band energies (10 atoms, 196 k-points, bands at 121 k-points): 17 s on 16 vCPUs (AMD EPYC).", "Together these used 21 vCPU-minutes."]}}